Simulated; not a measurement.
{"formula": "CaRu2GeP", "space_group": "I4mm", "property": "plasma frequency and Fermi velocity", "method": {"name": "r²SCAN", "program": "The DFT code and BoltzTraP2 26.3.1", "known_error": "In our tests on 28 metals, its plasma frequencies missed the measured ones by 13% in the median and were mostly too high, most of all in the magnets Fe and FeSn, at 1.7 and 2.6 times the measured."}, "notes": ["BoltzTraP2 interpolated the bands from 264 irreducible k-points. The sums over the Fermi surface are at 300 K, without spin–orbit coupling. The plasma frequency is Drude's, unscreened. All electrons are taken to have one mean free path λ, which isn't calculated. Correlations that make electrons heavier are left out."], "structure": {"cell": {"a": 4.141, "c": 9.885}, "sites": [["Ca", "2a", 0, 0, 0], ["Ru", "4b", 0, 0.5, 0.2431], ["Ge", "2a", 0, 0, 0.3731], ["P", "2a", 0, 0, 0.6397]], "relaxed_in": "r²SCAN", "starting_structure": "a calculated one from the Open Quantum Materials Database"}, "values": {"plasma_frequency_eV": 3.94, "rms_fermi_velocity_1e5_m_per_s": 4.41, "resistivity_times_mean_free_path_1e-16_ohm_m2": 15.1, "lowest_plasma_frequency_eV": 3.75, "highest_plasma_frequency_eV": 4.29, "resistivity_times_mean_free_path_along_best_axis_1e-16_ohm_m2": 12.1, "resistivity_times_mean_free_path_along_worst_axis_1e-16_ohm_m2": 17.1}, "ground_state": {"method": "r²SCAN", "program": "dft", "energy_above_hull_meV_per_atom": 0, "magnetic_order": "none"}, "notes_on_the_results": {"notes": ["The plasma frequency is 3.75 eV in the ab plane and 4.29 along c, with a root mean square of 3.94. On their own k-mesh, these sums have 0.52 states per eV and atom at the Fermi level.", "The resistivity times λ is 17.1 × 10⁻¹⁶ Ω m² in the ab plane and 12.1 along c, with a harmonic mean of 15.1."]}, "run_times": {"this_property": ["r²SCAN single point with band energies, 3 runs (5 atoms, 512 k-points): from 16 s (bands at 89 k-points) to 26 s (bands at 264 k-points) on 4 vCPUs (AMD EPYC), summing to 66 s.", "BoltzTraP2, band interpolation and Boltzmann transport, 2 runs (5 atoms, 5 bands): 5 s (89 irreducible k-points) and 6 s (264 irreducible k-points) on 4 vCPUs (AMD EPYC).", "Together these used 5.1 vCPU-minutes."]}}